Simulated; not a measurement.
{"series": "the step X–H + H′₂ → X–H′ + HH′ (X is the site's own atom), at the dangling bonds in a stack of Al₂O₃ on Al₀.₂₅Ga₀.₇₅N(0001)", "what_changes": "the site", "about": "These values are gathered from the members' own records, and the series may have further members that aren't given here. A pair of members is compared in the methods that have both. The methods disagree on it if two put it in opposite orders, each by more than any stated margin, and it's otherwise too close to tell if one is within that margin. Signs are counted likewise. A percentage is null where the mean size is within the margin. Agreement between methods doesn't show that they're right.", "quantities": [{"quantity": "the barrier from the start, in eV", "methods_and_checks": ["Plane-wave PAW DFT, with waves that fade out about a cutoff of 510 eV and end at 561, the one k-point (¼, ¼, ¼) and 0.01 eV of Gaussian smearing. A learned potential proposed each route, and r²SCAN and HSE06 each relaxed its ends and its elastic band, unless a member's note says otherwise. The other hybrids are single points on HSE06's path, and the other functionals on r²SCAN's. Each member has its own lowest route, so the partner atoms can differ, as well as what the series changes. A route has a start and an end. Each is this route's own local minimum, with the reactants or the products side by side, and their lowest form can lie well under it. Against 10 measured activation energies of H₂'s reaction with dangling bonds and of the H's loss, with zero-point terms, HSE06 was 0.35 eV off on average (16% of their size). That missed our marks, but beat predicting no change between like cases. The others' mean misses were: HISS 0.36 eV (17%), r²SCAN 0.39 eV (18%). At the Si and Ge of a channel, its barriers counted from H₂ in the gas were on average 0.33 eV too low (21%), and its energies to free an H atom 0.48 eV too high (18%). Some of the measured barriers count from H₂ dissolved in the oxide, which could move that first error by 0.1 eV (6%) either way. Those are all in Si, SiGe, SiC or SiO₂, and no other material's, passivant's or step's energy was checked. On Al₂O₃ on Al₀.₂₅Ga₀.₇₅N(0001): The disorder of so small a cell leaves a built-in field of about 0.6 V/nm in the film, in HSE06, which shifts its levels with depth. The Al₂O₃ has partly ordered, following the crystal, with its O in five planes, so it is no true glass, though its band edges are taken as the glass's."], "members": [{"member": "a dangling bond on Ga, backed by three N, at H159, 0.9 Å into the Al₀.₂₅Ga₀.₇₅N from interface 1, the Ga face, (0001), of Al₀.₂₅Ga₀.₇₅N under Al₂O₃", "HSE06": 1.13, "HISS": 1.26, "r²SCAN": 1.11, "r²SCAN+rVV10": 1.1, "RPBE": 1.07}, {"member": "a dangling bond on N, backed by three Al, at H168, 1.1 Å into the Al₀.₂₅Ga₀.₇₅N from interface 2, the N face, (000-1), of Al₀.₂₅Ga₀.₇₅N under Al₂O₃", "HSE06": 2.03, "HISS": 2.23, "r²SCAN": 1.98, "r²SCAN+rVV10": 1.97, "RPBE": 1.85}, {"member": "a dangling bond on N, backed by three Ga, at H166, 1.0 Å into the Al₀.₂₅Ga₀.₇₅N from interface 2, the N face, (000-1), of Al₀.₂₅Ga₀.₇₅N under Al₂O₃", "note": "In HSE06 the path passes a well of at least 0.22 eV, so it is more than one step, and only one of its tops was climbed.", "HSE06": 1.98, "HISS": 2.13, "r²SCAN": 1.92, "r²SCAN+rVV10": 1.91, "RPBE": 1.87}, {"member": "a dangling bond on N, backed by two Ga and one Al, at H167, 1.1 Å into the Al₀.₂₅Ga₀.₇₅N from interface 2, the N face, (000-1), of Al₀.₂₅Ga₀.₇₅N under Al₂O₃", "HSE06": 2.69, "HISS": 2.92, "r²SCAN": 2.63, "r²SCAN+rVV10": 2.59, "RPBE": 2.42}], "agreement": {"margin": 0.05, "all methods": {"on_each_member's_sign": {"agree": 4, "disagree": 0}, "on_each_pair's_order": {"agree": 5, "disagree": 0, "too_close_to_tell": 1}}, "HISS against HSE06": {"on_each_member's_sign": {"agree": 4, "disagree": 0}, "on_each_pair's_order": {"agree": 5, "disagree": 0, "too_close_to_tell": 1}, "mean_difference": 0.178, "mean_absolute_difference_as_percent_of_the_mean_size": 9.1, "mean_absolute_difference_in_changes_between_members_as_percent_of_their_mean_size": 7.4}, "r²SCAN against HSE06": {"on_each_member's_sign": {"agree": 4, "disagree": 0}, "on_each_pair's_order": {"agree": 5, "disagree": 0, "too_close_to_tell": 1}, "mean_difference": -0.0475, "mean_absolute_difference_as_percent_of_the_mean_size": 2.4, "mean_absolute_difference_in_changes_between_members_as_percent_of_their_mean_size": 2.7}, "r²SCAN+rVV10 against HSE06": {"on_each_member's_sign": {"agree": 4, "disagree": 0}, "on_each_pair's_order": {"agree": 5, "disagree": 0, "too_close_to_tell": 1}, "mean_difference": -0.065, "mean_absolute_difference_as_percent_of_the_mean_size": 3.3, "mean_absolute_difference_in_changes_between_members_as_percent_of_their_mean_size": 4.7}, "RPBE against HSE06": {"on_each_member's_sign": {"agree": 4, "disagree": 0}, "on_each_pair's_order": {"agree": 5, "disagree": 0, "too_close_to_tell": 1}, "mean_difference": -0.155, "mean_absolute_difference_as_percent_of_the_mean_size": 7.9, "mean_absolute_difference_in_changes_between_members_as_percent_of_their_mean_size": 14.8}}}, {"quantity": "the reverse barrier, in eV", "methods_and_checks": ["Plane-wave PAW DFT, with waves that fade out about a cutoff of 510 eV and end at 561, the one k-point (¼, ¼, ¼) and 0.01 eV of Gaussian smearing. A learned potential proposed each route, and r²SCAN and HSE06 each relaxed its ends and its elastic band, unless a member's note says otherwise. The other hybrids are single points on HSE06's path, and the other functionals on r²SCAN's. Each member has its own lowest route, so the partner atoms can differ, as well as what the series changes. A route has a start and an end. Each is this route's own local minimum, with the reactants or the products side by side, and their lowest form can lie well under it. Against 10 measured activation energies of H₂'s reaction with dangling bonds and of the H's loss, with zero-point terms, HSE06 was 0.35 eV off on average (16% of their size). That missed our marks, but beat predicting no change between like cases. The others' mean misses were: HISS 0.36 eV (17%), r²SCAN 0.39 eV (18%). At the Si and Ge of a channel, its barriers counted from H₂ in the gas were on average 0.33 eV too low (21%), and its energies to free an H atom 0.48 eV too high (18%). Some of the measured barriers count from H₂ dissolved in the oxide, which could move that first error by 0.1 eV (6%) either way. Those are all in Si, SiGe, SiC or SiO₂, and no other material's, passivant's or step's energy was checked. On Al₂O₃ on Al₀.₂₅Ga₀.₇₅N(0001): The disorder of so small a cell leaves a built-in field of about 0.6 V/nm in the film, in HSE06, which shifts its levels with depth. The Al₂O₃ has partly ordered, following the crystal, with its O in five planes, so it is no true glass, though its band edges are taken as the glass's."], "members": [{"member": "a dangling bond on Ga, backed by three N, at H159, 0.9 Å into the Al₀.₂₅Ga₀.₇₅N from interface 1, the Ga face, (0001), of Al₀.₂₅Ga₀.₇₅N under Al₂O₃", "HSE06": 1.47, "HISS": 1.61, "r²SCAN": 1.47, "r²SCAN+rVV10": 1.47, "RPBE": 1.48}, {"member": "a dangling bond on N, backed by three Al, at H168, 1.1 Å into the Al₀.₂₅Ga₀.₇₅N from interface 2, the N face, (000-1), of Al₀.₂₅Ga₀.₇₅N under Al₂O₃", "HSE06": 2.03, "HISS": 2.23, "r²SCAN": 1.98, "r²SCAN+rVV10": 1.97, "RPBE": 1.85}, {"member": "a dangling bond on N, backed by three Ga, at H166, 1.0 Å into the Al₀.₂₅Ga₀.₇₅N from interface 2, the N face, (000-1), of Al₀.₂₅Ga₀.₇₅N under Al₂O₃", "note": "In HSE06 the path passes a well of at least 0.22 eV, so it is more than one step, and only one of its tops was climbed.", "HSE06": 1.98, "HISS": 2.13, "r²SCAN": 1.92, "r²SCAN+rVV10": 1.91, "RPBE": 1.87}, {"member": "a dangling bond on N, backed by two Ga and one Al, at H167, 1.1 Å into the Al₀.₂₅Ga₀.₇₅N from interface 2, the N face, (000-1), of Al₀.₂₅Ga₀.₇₅N under Al₂O₃", "HSE06": 2.69, "HISS": 2.92, "r²SCAN": 2.63, "r²SCAN+rVV10": 2.59, "RPBE": 2.42}], "agreement": {"margin": 0.05, "all methods": {"on_each_member's_sign": {"agree": 4, "disagree": 0}, "on_each_pair's_order": {"agree": 5, "disagree": 0, "too_close_to_tell": 1}}, "HISS against HSE06": {"on_each_member's_sign": {"agree": 4, "disagree": 0}, "on_each_pair's_order": {"agree": 5, "disagree": 0, "too_close_to_tell": 1}, "mean_difference": 0.18, "mean_absolute_difference_as_percent_of_the_mean_size": 8.8, "mean_absolute_difference_in_changes_between_members_as_percent_of_their_mean_size": 8.6}, "r²SCAN against HSE06": {"on_each_member's_sign": {"agree": 4, "disagree": 0}, "on_each_pair's_order": {"agree": 5, "disagree": 0, "too_close_to_tell": 1}, "mean_difference": -0.0425, "mean_absolute_difference_as_percent_of_the_mean_size": 2.1, "mean_absolute_difference_in_changes_between_members_as_percent_of_their_mean_size": 5.1}, "r²SCAN+rVV10 against HSE06": {"on_each_member's_sign": {"agree": 4, "disagree": 0}, "on_each_pair's_order": {"agree": 5, "disagree": 0, "too_close_to_tell": 1}, "mean_difference": -0.0575, "mean_absolute_difference_as_percent_of_the_mean_size": 2.8, "mean_absolute_difference_in_changes_between_members_as_percent_of_their_mean_size": 8.4}, "RPBE against HSE06": {"on_each_member's_sign": {"agree": 4, "disagree": 0}, "on_each_pair's_order": {"agree": 5, "disagree": 0, "too_close_to_tell": 1}, "mean_difference": -0.137, "mean_absolute_difference_as_percent_of_the_mean_size": 7.0, "mean_absolute_difference_in_changes_between_members_as_percent_of_their_mean_size": 24.5}}}, {"quantity": "the reaction energy, in eV", "methods_and_checks": ["Plane-wave PAW DFT, with waves that fade out about a cutoff of 510 eV and end at 561, the one k-point (¼, ¼, ¼) and 0.01 eV of Gaussian smearing. A learned potential proposed each route, and r²SCAN and HSE06 each relaxed its ends and its elastic band, unless a member's note says otherwise. The other hybrids are single points on HSE06's path, and the other functionals on r²SCAN's. Each member has its own lowest route, so the partner atoms can differ, as well as what the series changes. A route has a start and an end. Each is this route's own local minimum, with the reactants or the products side by side, and their lowest form can lie well under it. Against 10 measured activation energies of H₂'s reaction with dangling bonds and of the H's loss, with zero-point terms, HSE06 was 0.35 eV off on average (16% of their size). That missed our marks, but beat predicting no change between like cases. The others' mean misses were: HISS 0.36 eV (17%), r²SCAN 0.39 eV (18%). At the Si and Ge of a channel, its barriers counted from H₂ in the gas were on average 0.33 eV too low (21%), and its energies to free an H atom 0.48 eV too high (18%). Some of the measured barriers count from H₂ dissolved in the oxide, which could move that first error by 0.1 eV (6%) either way. Those are all in Si, SiGe, SiC or SiO₂, and no other material's, passivant's or step's energy was checked. On Al₂O₃ on Al₀.₂₅Ga₀.₇₅N(0001): The disorder of so small a cell leaves a built-in field of about 0.6 V/nm in the film, in HSE06, which shifts its levels with depth. The Al₂O₃ has partly ordered, following the crystal, with its O in five planes, so it is no true glass, though its band edges are taken as the glass's."], "members": [{"member": "a dangling bond on Ga, backed by three N, at H159, 0.9 Å into the Al₀.₂₅Ga₀.₇₅N from interface 1, the Ga face, (0001), of Al₀.₂₅Ga₀.₇₅N under Al₂O₃", "HSE06": -0.35, "HISS": -0.35, "r²SCAN": -0.36, "r²SCAN+rVV10": -0.37, "RPBE": -0.4}, {"member": "a dangling bond on N, backed by three Al, at H168, 1.1 Å into the Al₀.₂₅Ga₀.₇₅N from interface 2, the N face, (000-1), of Al₀.₂₅Ga₀.₇₅N under Al₂O₃", "HSE06": 0.0, "HISS": 0.0, "r²SCAN": 0.0, "r²SCAN+rVV10": 0.0, "RPBE": 0.0}, {"member": "a dangling bond on N, backed by three Ga, at H166, 1.0 Å into the Al₀.₂₅Ga₀.₇₅N from interface 2, the N face, (000-1), of Al₀.₂₅Ga₀.₇₅N under Al₂O₃", "note": "In HSE06 the path passes a well of at least 0.22 eV, so it is more than one step, and only one of its tops was climbed.", "HSE06": 0.0, "HISS": 0.0, "r²SCAN": 0.0, "r²SCAN+rVV10": 0.0, "RPBE": 0.0}, {"member": "a dangling bond on N, backed by two Ga and one Al, at H167, 1.1 Å into the Al₀.₂₅Ga₀.₇₅N from interface 2, the N face, (000-1), of Al₀.₂₅Ga₀.₇₅N under Al₂O₃", "HSE06": 0.0, "HISS": 0.0, "r²SCAN": 0.0, "r²SCAN+rVV10": 0.0, "RPBE": 0.0}], "agreement": {"margin": 0.05, "all methods": {"on_each_member's_sign": {"agree": 1, "disagree": 0, "too_close_to_tell": 3}, "on_each_pair's_order": {"agree": 3, "disagree": 0, "too_close_to_tell": 3}}, "HISS against HSE06": {"on_each_member's_sign": {"agree": 1, "disagree": 0, "too_close_to_tell": 3}, "on_each_pair's_order": {"agree": 3, "disagree": 0, "too_close_to_tell": 3}, "mean_difference": 0.0, "mean_absolute_difference_as_percent_of_the_mean_size": 0.0, "mean_absolute_difference_in_changes_between_members_as_percent_of_their_mean_size": 0.0}, "r²SCAN against HSE06": {"on_each_member's_sign": {"agree": 1, "disagree": 0, "too_close_to_tell": 3}, "on_each_pair's_order": {"agree": 3, "disagree": 0, "too_close_to_tell": 3}, "mean_difference": -0.0025, "mean_absolute_difference_as_percent_of_the_mean_size": 2.9, "mean_absolute_difference_in_changes_between_members_as_percent_of_their_mean_size": 2.9}, "r²SCAN+rVV10 against HSE06": {"on_each_member's_sign": {"agree": 1, "disagree": 0, "too_close_to_tell": 3}, "on_each_pair's_order": {"agree": 3, "disagree": 0, "too_close_to_tell": 3}, "mean_difference": -0.005, "mean_absolute_difference_as_percent_of_the_mean_size": 5.7, "mean_absolute_difference_in_changes_between_members_as_percent_of_their_mean_size": 5.7}, "RPBE against HSE06": {"on_each_member's_sign": {"agree": 1, "disagree": 0, "too_close_to_tell": 3}, "on_each_pair's_order": {"agree": 3, "disagree": 0, "too_close_to_tell": 3}, "mean_difference": -0.0125, "mean_absolute_difference_as_percent_of_the_mean_size": 14.3, "mean_absolute_difference_in_changes_between_members_as_percent_of_their_mean_size": 14.3}}}, {"quantity": "the top's height over the separated reactants, with the site neutral, any molecule in the gas and any carrier at the band edge of Al₀.₂₅Ga₀.₇₅N, in eV", "methods_and_checks": ["Plane-wave PAW DFT, with waves that fade out about a cutoff of 510 eV and end at 561, the one k-point (¼, ¼, ¼) and 0.01 eV of Gaussian smearing. A learned potential proposed each route, and r²SCAN and HSE06 each relaxed its ends and its elastic band, unless a member's note says otherwise. The other hybrids are single points on HSE06's path, and the other functionals on r²SCAN's. Each member has its own lowest route, so the partner atoms can differ, as well as what the series changes. A route has a start and an end. Each is this route's own local minimum, with the reactants or the products side by side, and their lowest form can lie well under it. Against 10 measured activation energies of H₂'s reaction with dangling bonds and of the H's loss, with zero-point terms, HSE06 was 0.35 eV off on average (16% of their size). That missed our marks, but beat predicting no change between like cases. The others' mean misses were: HISS 0.36 eV (17%), r²SCAN 0.39 eV (18%). At the Si and Ge of a channel, its barriers counted from H₂ in the gas were on average 0.33 eV too low (21%), and its energies to free an H atom 0.48 eV too high (18%). Some of the measured barriers count from H₂ dissolved in the oxide, which could move that first error by 0.1 eV (6%) either way. Those are all in Si, SiGe, SiC or SiO₂, and no other material's, passivant's or step's energy was checked. On Al₂O₃ on Al₀.₂₅Ga₀.₇₅N(0001): The disorder of so small a cell leaves a built-in field of about 0.6 V/nm in the film, in HSE06, which shifts its levels with depth. The Al₂O₃ has partly ordered, following the crystal, with its O in five planes, so it is no true glass, though its band edges are taken as the glass's."], "members": [{"member": "a dangling bond on Ga, backed by three N, at H159, 0.9 Å into the Al₀.₂₅Ga₀.₇₅N from interface 1, the Ga face, (0001), of Al₀.₂₅Ga₀.₇₅N under Al₂O₃", "HSE06": 2.06, "HISS": 2.14, "r²SCAN": 1.99, "r²SCAN+rVV10": 1.87, "RPBE": 2.39}, {"member": "a dangling bond on N, backed by three Al, at H168, 1.1 Å into the Al₀.₂₅Ga₀.₇₅N from interface 2, the N face, (000-1), of Al₀.₂₅Ga₀.₇₅N under Al₂O₃", "HSE06": 3.03, "HISS": 3.14, "r²SCAN": 2.94, "r²SCAN+rVV10": 2.82, "RPBE": 3.32}, {"member": "a dangling bond on N, backed by three Ga, at H166, 1.0 Å into the Al₀.₂₅Ga₀.₇₅N from interface 2, the N face, (000-1), of Al₀.₂₅Ga₀.₇₅N under Al₂O₃", "note": "In HSE06 the path passes a well of at least 0.22 eV, so it is more than one step, and only one of its tops was climbed.", "HSE06": 2.9, "HISS": 2.96, "r²SCAN": 2.8, "r²SCAN+rVV10": 2.67, "RPBE": 3.23}, {"member": "a dangling bond on N, backed by two Ga and one Al, at H167, 1.1 Å into the Al₀.₂₅Ga₀.₇₅N from interface 2, the N face, (000-1), of Al₀.₂₅Ga₀.₇₅N under Al₂O₃", "HSE06": 4.14, "HISS": 4.27, "r²SCAN": 4.05, "r²SCAN+rVV10": 3.91, "RPBE": 4.34}], "agreement": {"margin": 0.05, "all methods": {"on_each_member's_sign": {"agree": 4, "disagree": 0}, "on_each_pair's_order": {"agree": 6, "disagree": 0}}, "HISS against HSE06": {"on_each_member's_sign": {"agree": 4, "disagree": 0}, "on_each_pair's_order": {"agree": 6, "disagree": 0}, "mean_difference": 0.095, "mean_absolute_difference_as_percent_of_the_mean_size": 3.1, "mean_absolute_difference_in_changes_between_members_as_percent_of_their_mean_size": 3.8}, "r²SCAN against HSE06": {"on_each_member's_sign": {"agree": 4, "disagree": 0}, "on_each_pair's_order": {"agree": 6, "disagree": 0}, "mean_difference": -0.0875, "mean_absolute_difference_as_percent_of_the_mean_size": 2.9, "mean_absolute_difference_in_changes_between_members_as_percent_of_their_mean_size": 1.4}, "r²SCAN+rVV10 against HSE06": {"on_each_member's_sign": {"agree": 4, "disagree": 0}, "on_each_pair's_order": {"agree": 6, "disagree": 0}, "mean_difference": -0.215, "mean_absolute_difference_as_percent_of_the_mean_size": 7.1, "mean_absolute_difference_in_changes_between_members_as_percent_of_their_mean_size": 2.2}, "RPBE against HSE06": {"on_each_member's_sign": {"agree": 4, "disagree": 0}, "on_each_pair's_order": {"agree": 6, "disagree": 0}, "mean_difference": 0.288, "mean_absolute_difference_as_percent_of_the_mean_size": 9.5, "mean_absolute_difference_in_changes_between_members_as_percent_of_their_mean_size": 6.8}}}]}